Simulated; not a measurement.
{"formula": "LiAg3Ir2O6", "space_group": "C2/m", "property": "magnetic ordering temperature, exchange couplings and magnons", "method": {"name": "r²SCAN linear response, with a classical Monte Carlo", "program": "The DFT code and UppASD 6.0.2"}, "notes": ["These values belong to the calculated collinear order, which may well not be the real one, and another order would have others.", "The spins are turned slightly, with all the electrons free to relax, and the energy is mapped on E = −Σ J e·e over pairs of unit vectors, so a positive J favours parallel spins.", "The Curie–Weiss temperature is much rougher than an ordering temperature, and can have the wrong sign where couplings compete.", "A coupling's neighbours are the number of such pairs that an atom of its first site has, on average.", "An element's sites are numbered as they come in the structure.", "The values leave out spin–orbit coupling.", "The remaining notes are on the crystal's structure and ground state.", "Without a U, r²SCAN can turn an insulating oxide or halide with moments into a metal.", "The magnetic orders were compared without spin–orbit coupling, which is strong on Ir, and can change which is lowest.", "r²SCAN can give a metal moments that are too large, or that the real one lacks, and can choose the wrong order."], "caution": "Some of these results are doubtful; see the notes after them.", "values": {"curie_temperature_K": 262, "mean_field_temperature_K": 422, "curie_weiss_temperature_K": 422, "model_keeps_the_order": true, "magnon_bandwidth_meV": 447, "spin_wave_stiffness_meV_Å2": 516, "exchange_stiffness_pJ_per_m": 2.7, "mean_spins_with_what_they_induce_μB": {"Ir": 1.0}, "chief_couplings": [{"pair": "Ir–Ir", "distance_Å": 3.05, "neighbours": 3, "J_meV": 32.0}, {"pair": "Ir–Ir", "distance_Å": 5.27, "neighbours": 4, "J_meV": -0.7}, {"pair": "Ir–Ir", "distance_Å": 5.3, "neighbours": 2, "J_meV": -1.1}, {"pair": "Ir–Ir", "distance_Å": 6.07, "neighbours": 1, "J_meV": 2.3}, {"pair": "Ir–Ir", "distance_Å": 6.11, "neighbours": 2, "J_meV": 2.1}, {"pair": "Ir–Ir", "distance_Å": 6.53, "neighbours": 4, "J_meV": 0.8}, {"pair": "Ir–Ir", "distance_Å": 7.82, "neighbours": 2, "J_meV": 1.0}, {"pair": "Ir–Ir", "distance_Å": 7.82, "neighbours": 6, "J_meV": 0.4}]}, "structure": {"cell": {"a": 5.301, "b": 9.117, "c": 6.527, "beta": 105.65}, "sites": [["Li", "2a", 0, 0, 0], ["Ag", "2d", 0, 0.5, 0.5], ["Ag", "4h", 0, 0.171, 0.5], ["Ir", "4g", 0, 0.3331, 0], ["O", "4i", 0.4079, 0, 0.1655], ["O", "8j", 0.1228, 0.1769, 0.835]], "relaxed_in": "r²SCAN", "starting_structure": "a measured one from the Crystallography Open Database"}, "measured": ["The measured magnetic order is antiferromagnetic, incommensurate with the lattice, at 52 mK, by muon spin relaxation, on a powder (Chakraborty et al., arXiv:2104.10057, 2021).", "A real order can be non-collinear, or repeat over a longer distance than any of the few arrangements that are calculated."], "ground_state": {"method": "r²SCAN", "program": "dft", "energy_above_hull_meV_per_atom": 24, "magnetic_order": "ferromagnetic"}, "notes_on_the_results": {"notes": ["An oxide or a halide without a gap is often a false metal, whose couplings can be far from the real crystal's.", "In this calculation it is a metal. The moments on O1 (0.12 μB) and O2 (0.12 μB) count as induced, and not as spins. Induced moments are by Hirshfeld's partitioning.", "All of one atom's couplings add up to: Ir +109 meV. The model fades them out between 12 and 24 Å, and each sum is of the faded ones, though the chief couplings are given whole.", "In the model this order is stable against every small turn, so no spiral, canting or other order lies lower.", "Moments this small change their size as they turn, which the model leaves out, so the temperatures may be wrong by a factor of two or more.", "The magnons are from linear spin-wave theory without anisotropy. Their stiffness is the geometric mean of three principal values that run from 390 to 610 meV Å². The higher magnons would be broadened by the electrons' spin flips. The model holds these small moments at a fixed size, so its magnons may be far off.", "The response is on a k-mesh of 700 points, with a smearing of 0.1 eV.", "A metal's distant couplings converge slowly. In our test on 142 metals of up to 16 atoms, by the force theorem, a k-mesh 1.5 times as fine, with the couplings faded out by 36 Å, changed the mean-field temperature by a median 1%. It changed those stiffnesses and magnon speeds that we would give as values by a median 3%, and one in ten by over 14%, and it reversed the order's stability against small turns in 9 of the metals."]}, "run_times": {"this_property": ["r²SCAN single point (12 atoms, 100 k-points, spin-polarised, light settings): 12 s on 4 vCPUs (AMD EPYC).", "r²SCAN single point with exchange couplings (12 atoms, 700 k-points, spin-polarised): 4.1 min on 16 vCPUs (Intel Xeon).", "UppASD, classical Heisenberg Monte Carlo temperature scan with the model's ground state and spin waves (2 spins and 769 couplings per cell, supercells of some thousands of spins): 4.3 min on 2 vCPUs (AMD EPYC).", "Together these used 75 vCPU-minutes."]}}